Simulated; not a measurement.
{"formula": "Y2ZnGe3", "space_group": "Pnma", "property": "Bader charges", "method": {"name": "r²SCAN, with Bader's analysis of the density", "program": "our DFT code", "known_error": "In our tests on over 100 crystals, our DFT code's and VASP's mean charges of an element differed by 0.01 e in the median, and by about 0.3 e at most, in perchlorates, where our DFT code's match a calculation with all the electrons."}, "notes": ["Sites are numbered by element in the order of the structure's list, and are given only where an element's atoms differ by 0.05 e or more.", "A Bader charge is not an oxidation state: in a salt it's usually smaller, and in an alloy it also counts how the atoms share the space.", "Our own script averages the atoms' charges, and gives any maximum of the density on a bond between two like atoms of a non-metal or metalloid to those atoms.", "Electrons between the atoms, as in an electride, count as an atom's unless the density has a maximum there."], "structure": {"cell": {"a": 6.725, "b": 4.18, "c": 17.881}, "sites": [["Y", "4c", 0.1804, 0.25, 0.0814], ["Y", "4c", 0.1979, 0.25, 0.2999], ["Zn", "4c", 0.45, 0.25, 0.9404], ["Ge", "4c", -0.0069, 0.25, 0.8179], ["Ge", "4c", 0.1197, 0.25, 0.686], ["Ge", "4c", 0.2509, 0.25, 0.4648]], "relaxed_in": "r²SCAN", "starting_structure": "a calculated one from the Alexandria database"}, "values": {"mean_charges_e": {"Y": 1.65, "Zn": 0.04, "Ge": -1.11}, "charges_of_unlike_sites_e": {"Y1": 1.68, "Y2": 1.62, "Ge1": -1.01, "Ge2": -1.1, "Ge3": -1.23}, "mean_basin_volumes_Å3": {"Y": 16.2, "Zn": 16.1, "Ge": 25.7}}, "ground_state": {"method": "r²SCAN", "program": "our DFT code", "energy_above_hull_meV_per_atom": 4, "magnetic_order": "none"}, "run_times": {"this_property": ["Our DFT code, r²SCAN single point with Bader charges (24 atoms, 180 k-points): 69 s on 16 vCPUs (Intel Xeon)."]}}